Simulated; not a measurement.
{"formula": "CaLaO2I", "space_group": "P2_1/m", "property": "Bader charges", "method": {"name": "r²SCAN+rVV10, with Bader's analysis of the density", "program": "our DFT code", "known_error": "In our tests on over 100 crystals, our DFT code's and VASP's mean charges of an element differed by 0.01 e in the median, and by about 0.3 e at most, in perchlorates, where our DFT code's match a calculation with all the electrons."}, "notes": ["A Bader charge is not an oxidation state: in a salt it's usually smaller, and in an alloy it also counts how the atoms share the space.", "Our own script averages the atoms' charges, and gives any maximum of the density on a bond between two like atoms of a non-metal or metalloid to those atoms.", "The values leave out spin–orbit coupling.", "The remaining notes are on the crystal's structure and ground state.", "The gap in r²SCAN+rVV10 is typically 20 to 30% too narrow, by our tests."], "structure": {"cell": {"a": 7.103, "b": 4.276, "c": 8.133, "beta": 103.99}, "sites": [["Ca", "2e", 0.1288, 0.25, 0.4067], ["La", "2e", 0.1562, 0.25, 0.9005], ["O", "2e", 0.9826, 0.25, 0.1143], ["O", "2e", 0.992, 0.25, 0.6306], ["I", "2e", 0.5352, 0.25, 0.2704]], "relaxed_in": "r²SCAN+rVV10", "starting_structure": "a calculated one from the Alexandria database"}, "values": {"mean_charges_e": {"Ca": 1.56, "La": 2.02, "O": -1.4, "I": -0.79}, "mean_basin_volumes_Å3": {"Ca": 13.5, "La": 21.4, "O": 16.6, "I": 51.7}}, "ground_state": {"method": "r²SCAN+rVV10", "program": "our DFT code", "energy_above_hull_meV_per_atom": 68, "magnetic_order": "none"}, "run_times": {"this_property": ["Our DFT code, r²SCAN+rVV10 single point with Bader charges (10 atoms, 168 k-points): 14 s on 16 vCPUs (Intel Xeon)."]}}